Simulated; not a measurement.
{"film": "amorphous InGaZnO₄", "defect": "one added H", "series": "Added H atoms in amorphous InGaZnO₄, from site to site", "method": "Plane-wave PAW DFT in our DFT code, at the one k-point (¼, ¼, ¼) and at the film's own fixed lattice. r²SCAN found the structures, with the middle of a smooth cutoff at 330 eV in the searches and then at 540 eV. HSE06, DD-PBE0 and HISS are single points at those structures, at 510 eV. DD-PBE0 has 1/ε∞ = 0.276 of exact exchange, by the film's calculated ε∞, and HISS is a double range-separated hybrid. An even number of electrons was relaxed without spin, and then tested for a lower magnetic state in r²SCAN, but in the hybrids only at saddles with a narrow gap. \"HSE06, relaxed\" is no single point, but has each structure converged again in HSE06. At each charge DFT relaxed starting structures about the site, and for a full shell that stayed there a learned potential proposed more. The lowest form at the site was taken, which needn't be the lowest in the cell. Where hops were searched, it then settled, step by step, into any lower minimum that it reaches with its electrons kept, either over less than 0.2 eV or, if that minimum is no hop away, by a way no higher than its lowest hop. Values are for the settled form unless they say otherwise. H was searched throughout one sphere, of radius 3.5 Å about an O, so its forms lie at different places. At +1 it's a hydroxyl. At −1 it was searched as H⁻ on metal, and separately as a hydroxyl beside two electrons that metals trap within 4.2 Å of the H, and a level takes the lower of those in each method unless it says otherwise. That second search mostly began by drawing two metals together as the O between them made way. It had no learned potential, hops or settling, so how fast its form arises is unknown, and charge 0 wasn't started from it. A hop moves an O or H by over 1.5 Å to another site, or changes what an H is bonded to. It keeps any trapped electrons at every minimum and saddle on its way, and in r²SCAN has a barrier back of at least 0.15 eV. Its barrier is r²SCAN's highest saddle over the start, with no zero-point energy or correction for images. Where it has several, those within 0.1 eV of that one were tested too, and some lower ones, as where its prefactor is large. Its rate adds the waiting time over any of them that lengthens the wait by a quarter or more in some method. An untested one may still be the slowest. A rate is along that one way, and counts no time in any minimum but the start. A hop's end may fall further. A single hop may be undone, so these aren't the activation energies of diffusion. Climbing-image nudged elastic bands (NEBs) ran towards the likeliest neighbouring minima. A saddle was sought at each hump, and any that converged was relaxed down both sides, until saddles, or NEBs with no hump, joined the two ends, or a few rounds had run. The lowest hops found are given, with each sort of end in turn. Rates are from harmonic transition-state theory with quantum modes and no thermal expansion, times Skodje and Truhlar's tunnelling factor for a parabolic barrier. A prefactor is one saddle's rate divided by exp(−barrier/kT), so it includes the zero-point energy, which the barrier leaves out. Every method's rate has r²SCAN's prefactor, in which any other mode within 15 cm⁻¹ of zero counts as 15. The modes are the whole cell's, at the lower cutoff. Structures and charges are r²SCAN's. In, Ga and Zn count as bonded to O within 2.65, 2.35 and 2.5 Å, and to H within 2.45, 2.2 and 2.25. A bond to O is broken or made if it passes that by 0.15 Å on both sides. Coordinates are in Å from the O, the vacant site, the H or the middle of two H.", "film's_making": "The film is modelled by 8 cubic, periodic and stoichiometric cells of 168 atoms, with no surface and no hydrogen of their own. A learned potential cooled each from a melt, at 10 K/ps from 1,900 to 700 K, at no pressure. r²SCAN relaxed the cells to zero pressure, though a cube keeps a shear stress of about 1 GPa, and aged them: it put a vacancy (neutral, and +2) or a proton at each O, or a hydride beside each metal atom, relaxed, undid that and relaxed again, and kept any form that was over 0.04 eV lower with no O–O or metal–metal bond. A wider search can still find lower ones. A sputtered or ALD film isn't made so, and its structure may differ.", "known_errors": "At 34 sites r²SCAN's search was repeated with twice the effort and another seed. Of their 50 lowest barriers, 37 stayed within 0.05 eV. The rest moved by a median of 24%, and three several-fold, mostly as the defect began in another form. At the full cutoff and with opposite finite differences, 12 hops' r²SCAN prefactors moved by 0.08 of a decade (root mean square; 20%), but the harmonic approximation itself wasn't tested. Converged again in cells eight times as large, in r²SCAN at the lower cutoff, 61 barriers moved by 0.10 eV (root mean square; 12% of their mean), and most where the defect rearranges the film widely. Nine more had saddles whose filled level lay over r²SCAN's conduction edge or within 0.3 eV of it, and at least four of those ionised. Even with their electrons kept at the defect, the nine fell by 25% on average (17% in HSE06 at those structures), and two by over 75%. At the same structures, 31 r²SCAN barriers differed in VASP by 0.05 eV (root mean square; 6%). Against the RPA at the same structures, 36 barriers of defects with H were on average 12% lower in r²SCAN, and 7 to 8% in HSE06 and DD-PBE0, while HISS's scattered by 12%. For 24 of bare vacancies, the root mean square difference was 5% in HSE06 and DD-PBE0, 10% in r²SCAN and 14% in HISS. ", "lab_check": "We found no measurement of single hops in a film, or of H⁻'s, so only H⁺'s long-range diffusion was tested. For H⁺ in crystalline In₂O₃, HSE06's diffusivity at 450 °C was 6 times the measured one, within our bar of 30 times, but its activation energy was 44% (0.21 eV) too high, which misses our bar of 25%. In amorphous InGaZnO₄, HSE06's diffusivity (a geometric mean of eight cells) was off from four measured ones by a factor of 12 (from the logarithms' root mean square), within the bar of 30, being about 12 times too low at 100 °C and 19 times too high at 400. Its activation energy was 54% (0.44 eV) over the slope through those four, which misses the bar of 25%, and the other methods' were 46 to 68% over. The search was widened after the first comparison, in which HSE06 had a factor of 14 and 61%. The four are from one study, by way of a later paper's figure, of films rich in H whose ratio we took to be 1:1:1, and don't lie on one line: deuterium's slope up to 200 °C is 0.89 eV, and H's from 300 °C is 1.29. In crystalline ZnO, where we set no bar as measured slopes disagree, HSE06's diffusivity at 300 °C was about 85 times two measured ones, which traps may lower. Models of films' anneals and transistors' drift that were built on like calculations have missed their tests against measurements.", "cell": {"atoms": "In24 Ga24 Zn24 O96", "side_Å": 12.96, "film's_density_g/cm³": 5.84}, "site": "cell 4, site 130, an O that was chosen at random, apart from its cell's others", "charges": [{"charge": "+1", "start": {"hydrogen_is": "a hydroxyl", "hydrogen": [{"nearest_O_Å": 0.989, "next_O_Å": 1.7, "between_those_O_Å": 2.68, "nearest_O's_metals": "Zn at 1.99 Å (5 O), Ga at 2.01 Å (5 O), Zn at 2.25 Å (4 O)", "Bader_charge_e": 0.62}]}, "search": "15 relaxations at neighbouring places, 32 NEBs and 24 saddles", "hops": [{"hop": "the proton moves to another O", "saddles_on_the_way": 3, "H_moves_Å": [3.69], "film's_change": {"furthest_move": "O by 1.07 Å", "move_over_0.5_Å": "1 O and 1 Zn", "bonds_broken": "2 Zn–O", "bonds_made": "2 Ga–O"}, "saddle": {"its_unstable_mode_moves_most": "H", "hydrogen": [{"nearest_O_Å": 1.112, "next_O_Å": 1.34, "between_those_O_Å": 2.45, "nearest_O's_metals": "Ga at 1.97 Å (5 O), In at 2.24 Å (5 O), In at 2.27 Å (6 O)", "Bader_charge_e": 0.61}], "atoms_within_3.5_Å_of_the_moving_H_xyz": "H 0.00 0.00 0.00; O 0.87 -0.59 -0.36; O -1.17 0.55 0.36; Zn -0.20 2.14 0.33; In -0.57 -2.21 0.21; In 1.42 0.62 -2.20; O 0.69 0.91 2.46; O -0.11 2.11 -1.72; Ga -2.84 -0.09 -0.19; O -1.16 -1.93 -1.82; Ga 2.78 -0.82 0.12; Ga 1.16 -0.85 2.79; O 0.17 -2.29 2.24; O -2.61 -1.81 0.56; O 3.08 0.74 -0.82", "imaginary_wavenumber_cm⁻¹": 285}, "end": {"hydrogen_is": "a hydroxyl", "hydrogen": [{"nearest_O_Å": 0.976, "next_O_Å": 1.97, "between_those_O_Å": 2.89, "nearest_O's_metals": "Ga at 2.19 Å (5 O), In at 2.20 Å (5 O), In at 2.33 Å (6 O)", "Bader_charge_e": 0.57}]}, "end_over_the_start_eV": {"r²SCAN": 0.92, "HSE06": 1.04, "DD-PBE0": 1.07, "HISS": 1.21, "HSE06, relaxed": 1.03}, "barrier_eV": {"r²SCAN": 1.2, "HSE06": 1.33, "DD-PBE0": 1.37, "HISS": 1.47, "HSE06, relaxed": 1.32}, "barrier's_range_across_methods": {"eV": 0.27, "percent_of_their_mean": 20}, "repeats": [{"method": "Exact exchange with RPA correlation in our DFT code, on r²SCAN's orbitals, with a screening cutoff of 200 eV and at the same k-point and structures. The program warns of so coarse a mesh, but in one InGaZnO₄ cell a 2×2×2 one moved a level and two barriers by under 0.01 eV (about 1% of a barrier).", "barrier_eV": 1.42}], "zero-point_change_eV": -0.13, "other_saddles_that_slow_it": [{"over_r²SCAN's_highest_eV": {"r²SCAN": -0.01, "HSE06": 0.01, "DD-PBE0": 0.0, "HISS": 0.02}, "imaginary_wavenumber_cm⁻¹": 60, "zero-point_change_eV": -0.05, "prefactor_THz": {"100 °C": 100.0, "250 °C": 93.0, "400 °C": 91.0}}], "rates": {"100 °C": {"prefactor_THz": 860.0, "log10_of_the_rate_per_second": {"r²SCAN": -2.1, "HSE06": -4.1, "DD-PBE0": -4.5, "HISS": -6.2, "HSE06, relaxed": -4.0}, "range_in_decades": 4.1, "H's_rate_over_D's": 1.2}, "250 °C": {"prefactor_THz": 360.0, "log10_of_the_rate_per_second": {"r²SCAN": 2.4, "HSE06": 1.0, "DD-PBE0": 0.7, "HISS": -0.5, "HSE06, relaxed": 1.1}, "range_in_decades": 2.9, "H's_rate_over_D's": 1.2}, "400 °C": {"prefactor_THz": 220.0, "log10_of_the_rate_per_second": {"r²SCAN": 4.9, "HSE06": 3.8, "DD-PBE0": 3.6, "HISS": 2.7, "HSE06, relaxed": 3.9}, "range_in_decades": 2.2, "H's_rate_over_D's": 1.2}}, "notes": ["Its rates, and H's over D's (in r²SCAN), count the other saddle given too, while the barrier and the prefactor beside them are those of r²SCAN's highest alone. A height over it is from single points at both saddles, as the search left them, with spin tested only at a narrow gap. Relaxed HSE06 takes HSE06's."]}, {"hop": "the proton moves to another O", "saddles_on_the_way": 1, "H_moves_Å": [2.94], "film's_change": {"furthest_move": "Zn by 0.48 Å", "bonds_broken": "1 Zn–O"}, "saddle": {"its_unstable_mode_moves_most": "H", "hydrogen": [{"nearest_O_Å": 1.054, "next_O_Å": 1.4, "between_those_O_Å": 2.43, "nearest_O's_metals": "Zn at 1.95 Å (4 O), Zn at 2.05 Å (4 O), In at 2.19 Å (6 O)", "Bader_charge_e": 0.61}], "atoms_within_3.5_Å_of_the_moving_H_xyz": "H 0.00 0.00 0.00; O 0.42 0.11 -0.96; O -0.87 -0.27 1.06; Zn -1.62 0.23 -1.12; Zn 0.85 -0.47 1.85; In 2.10 -1.30 -1.04; Zn 1.40 1.66 -1.63; O 1.58 -2.16 0.96; Ga -2.12 -1.65 1.01; O -2.45 -1.47 -0.84; O 2.00 1.11 2.02; O -1.01 3.22 -0.26"}, "end": {"hydrogen_is": "a hydroxyl", "hydrogen": [{"nearest_O_Å": 0.972, "next_O_Å": 2.19, "between_those_O_Å": 3.07, "nearest_O's_metals": "Zn at 2.01 Å (4 O), Zn at 2.03 Å (4 O), In at 2.20 Å (6 O)", "Bader_charge_e": 0.58}]}, "end_over_the_start_eV": {"r²SCAN": 1.07, "HSE06": 1.13, "DD-PBE0": 1.13, "HISS": 1.14, "HSE06, relaxed": 1.12}, "barrier_eV": {"r²SCAN": 1.22, "HSE06": 1.22, "DD-PBE0": 1.22, "HISS": 1.2, "HSE06, relaxed": 1.2}, "barrier's_range_across_methods": {"eV": 0.02, "percent_of_their_mean": 2}, "notes": ["It has no rates, as the start or the saddle has another imaginary mode, or the saddle none."]}, {"hop": "the proton moves to another O", "saddles_on_the_way": 2, "H_moves_Å": [5.21], "film's_change": {"furthest_move": "O by 1.11 Å", "move_over_0.5_Å": "1 O, 1 Zn and 1 Ga", "bonds_broken": "2 Zn–O", "bonds_made": "1 Ga–O and 1 Zn–O"}, "saddle": {"its_unstable_mode_moves_most": "H", "hydrogen": [{"nearest_O_Å": 1.216, "next_O_Å": 1.28, "between_those_O_Å": 2.49, "nearest_O's_metals": "Ga at 1.85 Å (4 O), In at 2.14 Å (5 O)", "Bader_charge_e": 0.6}], "atoms_within_3.5_Å_of_the_moving_H_xyz": "H 0.00 0.00 0.00; O 0.58 -1.00 0.36; O -0.58 0.99 -0.57; In 0.53 -1.61 -1.69; Ga 2.18 -0.37 1.06; O 1.85 1.43 0.75; Zn 1.15 1.89 -1.26; O -1.60 -1.51 -1.37; Ga -2.06 1.65 0.74; O 1.93 0.03 -2.01; Zn -2.31 -1.51 0.44; Ga -2.02 0.22 -1.93; O -2.43 0.01 1.70; Ga 0.73 2.15 2.05; O -3.15 1.04 -0.72; O 0.13 0.93 3.27; O -0.88 2.97 1.58", "imaginary_wavenumber_cm⁻¹": 1023}, "end": {"hydrogen_is": "a hydroxyl", "hydrogen": [{"nearest_O_Å": 0.967, "next_O_Å": 2.87, "between_those_O_Å": 3.2, "nearest_O's_metals": "Ga at 1.89 Å (4 O), In at 2.31 Å (5 O)", "Bader_charge_e": 0.57}]}, "end_over_the_start_eV": {"r²SCAN": 0.8, "HSE06": 0.88, "DD-PBE0": 0.9, "HISS": 0.97, "HSE06, relaxed": 0.87}, "barrier_eV": {"r²SCAN": 1.24, "HSE06": 1.36, "DD-PBE0": 1.4, "HISS": 1.6, "HSE06, relaxed": 1.36}, "barrier's_range_across_methods": {"eV": 0.36, "percent_of_their_mean": 26}, "zero-point_change_eV": -0.14, "rates": {"100 °C": {"prefactor_THz": 470.0, "log10_of_the_rate_per_second": {"r²SCAN": -2.0, "HSE06": -3.7, "DD-PBE0": -4.2, "HISS": -6.9, "HSE06, relaxed": -3.6}, "range_in_decades": 4.9, "H's_rate_over_D's": 5.0}, "250 °C": {"prefactor_THz": 110.0, "log10_of_the_rate_per_second": {"r²SCAN": 2.1, "HSE06": 0.9, "DD-PBE0": 0.6, "HISS": -1.3, "HSE06, relaxed": 1.0}, "range_in_decades": 3.5, "H's_rate_over_D's": 3.0}, "400 °C": {"prefactor_THz": 56.0, "log10_of_the_rate_per_second": {"r²SCAN": 4.5, "HSE06": 3.6, "DD-PBE0": 3.3, "HISS": 1.8, "HSE06, relaxed": 3.6}, "range_in_decades": 2.7, "H's_rate_over_D's": 2.3}}}]}, {"charge": "−1", "start": {"hydrogen_is": "H on metal", "hydrogen": [{"nearest_O_Å": 2.459, "its_metals": "Zn at 1.62 Å (3 O), Ga at 1.68 Å (4 O)", "Bader_charge_e": -0.44}]}, "search": "22 relaxations at neighbouring places, 11 NEBs and 19 saddles", "ionising": "It can give electrons to the conduction band, as it becomes a hydroxyl. In r²SCAN the lowest such way found has its top 1.03 eV over the start. That is only an upper bound, and has no rate, since the band lies well over its true edge at this k-point.", "hops": [{"hop": "H moves among the metals", "saddles_on_the_way": 1, "H_moves_Å": [2.31], "film's_change": {"furthest_move": "Zn by 1.06 Å", "move_over_0.5_Å": "1 Zn and 1 O", "bonds_broken": "1 Zn–O"}, "saddle": {"its_unstable_mode_moves_most": "H", "hydrogen": [{"nearest_O_Å": 2.416, "its_metals": "Zn at 1.85 Å (3 O), Ga at 1.88 Å (4 O)", "Bader_charge_e": -0.47}], "atoms_within_3.5_Å_of_the_moving_H_xyz": "H 0.00 0.00 0.00; Zn -0.14 0.50 1.77; Ga -1.40 1.07 -0.65; O -1.96 0.85 1.13; O 0.02 1.99 -1.43; Zn -0.18 -1.31 -2.07; Zn 1.75 -1.87 0.53; O -0.09 -2.39 1.06; O 1.64 -1.40 -1.53; O -2.66 -0.17 -1.32; O 0.65 2.26 2.00; O 2.94 -0.26 0.92; Zn 0.99 2.95 0.11; O -0.18 -0.81 3.29", "imaginary_wavenumber_cm⁻¹": 151}, "end": {"hydrogen_is": "H on metal", "hydrogen": [{"nearest_O_Å": 2.331, "its_metals": "Zn at 1.59 Å (3 O), Zn at 1.88 Å (5 O)", "Bader_charge_e": -0.43}]}, "end_over_the_start_eV": {"r²SCAN": 0.38, "HSE06": 0.41, "DD-PBE0": 0.42, "HISS": 0.42, "HSE06, relaxed": 0.4}, "barrier_eV": {"r²SCAN": 0.75, "HSE06": 0.76, "DD-PBE0": 0.79, "HISS": 0.9, "HSE06, relaxed": 0.76}, "barrier's_range_across_methods": {"eV": 0.15, "percent_of_their_mean": 19}, "repeats": [{"method": "Exact exchange with RPA correlation in our DFT code, on r²SCAN's orbitals, with a screening cutoff of 200 eV and at the same k-point and structures. The program warns of so coarse a mesh, but in one InGaZnO₄ cell a 2×2×2 one moved a level and two barriers by under 0.01 eV (about 1% of a barrier).", "barrier_eV": 0.81}], "zero-point_change_eV": -0.09, "rates": {"100 °C": {"prefactor_THz": 200.0, "log10_of_the_rate_per_second": {"r²SCAN": 4.2, "HSE06": 4.0, "DD-PBE0": 3.7, "HISS": 2.2, "HSE06, relaxed": 4.0}, "range_in_decades": 2.0, "H's_rate_over_D's": 1.8}, "250 °C": {"prefactor_THz": 110.0, "log10_of_the_rate_per_second": {"r²SCAN": 6.9, "HSE06": 6.7, "DD-PBE0": 6.5, "HISS": 5.4, "HSE06, relaxed": 6.7}, "range_in_decades": 1.4, "H's_rate_over_D's": 1.5}, "400 °C": {"prefactor_THz": 88.0, "log10_of_the_rate_per_second": {"r²SCAN": 8.3, "HSE06": 8.2, "DD-PBE0": 8.1, "HISS": 7.2, "HSE06, relaxed": 8.2}, "range_in_decades": 1.1, "H's_rate_over_D's": 1.3}}}, {"hop": "from H on metal to a hydroxyl", "saddles_on_the_way": 1, "H_moves_Å": [2.57], "film's_change": {"furthest_move": "O by 1.33 Å", "move_over_0.5_Å": "2 O", "bonds_broken": "2 In–O, 1 Ga–O and 1 Zn–O", "bonds_made": "1 In–O"}, "saddle": {"its_unstable_mode_moves_most": "H", "hydrogen": [{"nearest_O_Å": 1.455, "its_metals": "Ga at 1.72 Å (3 O), Zn at 1.85 Å (3 O), Zn at 2.20 Å (4 O)", "Bader_charge_e": -0.11}], "atoms_within_3.5_Å_of_the_moving_H_xyz": "H 0.00 0.00 0.00; O -1.41 -0.35 0.08; Ga 0.77 1.34 0.74; Zn 1.55 -0.85 -0.55; Zn -1.02 -0.21 -1.94; O 0.37 0.67 2.40; O 0.90 -0.48 -2.44; O 0.70 -2.62 -0.34; In -1.47 -0.41 2.32; O -0.62 2.70 0.81; In -2.60 1.52 0.03; O -1.78 1.54 -1.97; O 2.28 2.30 0.28; Ga 0.71 -3.08 1.45", "imaginary_wavenumber_cm⁻¹": 1032}, "end": {"hydrogen_is": "a hydroxyl", "hydrogen": [{"nearest_O_Å": 0.97, "next_O_Å": 2.13, "between_those_O_Å": 2.86, "nearest_O's_metals": "Zn at 2.06 Å (4 O), In at 2.29 Å (6 O)", "Bader_charge_e": 0.54}], "trapped_electrons": {"of_the_highest_filled_level": "Ga with 3 O has 22% (and gains 0.75 e), Zn with 3 O has 15% (and gains 0.30 e)", "closest_of_those_metals": "Ga–Zn at 2.47 Å, against 3.27 in the perfect film"}}, "end_over_the_start_eV": {"r²SCAN": 0.3, "HSE06": 0.31, "DD-PBE0": 0.34, "HISS": 0.51, "HSE06, relaxed": 0.29}, "barrier_eV": {"r²SCAN": 1.04, "HSE06": 1.18, "DD-PBE0": 1.22, "HISS": 1.41, "HSE06, relaxed": 1.17}, "barrier's_range_across_methods": {"eV": 0.37, "percent_of_their_mean": 31}, "zero-point_change_eV": -0.11, "rates": {"100 °C": {"prefactor_THz": 390.0, "log10_of_the_rate_per_second": {"r²SCAN": 0.5, "HSE06": -1.3, "DD-PBE0": -1.9, "HISS": -4.4, "HSE06, relaxed": -1.3}, "range_in_decades": 5.0, "H's_rate_over_D's": 3.1}, "250 °C": {"prefactor_THz": 140.0, "log10_of_the_rate_per_second": {"r²SCAN": 4.1, "HSE06": 2.8, "DD-PBE0": 2.4, "HISS": 0.6, "HSE06, relaxed": 2.9}, "range_in_decades": 3.5, "H's_rate_over_D's": 2.1}, "400 °C": {"prefactor_THz": 93.0, "log10_of_the_rate_per_second": {"r²SCAN": 6.2, "HSE06": 5.1, "DD-PBE0": 4.8, "HISS": 3.4, "HSE06, relaxed": 5.2}, "range_in_decades": 2.8, "H's_rate_over_D's": 1.8}}}]}], "note_on_the_runs": "A run of rough relaxations has up to four, with the time of all and the steps of the longest.", "run_times": ["rough r²SCAN relaxations of a search, in our DFT code (169 atoms): 484 s on 4 vCPUs (AMD EPYC).", "rough r²SCAN relaxations of a search, in our DFT code, 9 runs (169 atoms): 92 to 451 s each on 8 vCPUs (AMD EPYC).", "rough r²SCAN bands, with their saddles and descents, in our DFT code, 43 runs (169 atoms): 128 to 2,277 s each on 8 vCPUs (AMD EPYC, Intel Xeon).", "r²SCAN saddle search and single point, in our DFT code, 6 runs (169 atoms): 244 to 465 s each on 8 vCPUs (AMD EPYC).", "single points in HSE06, DD-PBE0, HISS, with the search for lower states, in our DFT code, 8 runs (169 atoms): 37 to 56 s each on one H200.", "HSE06 saddle search and single point, in our DFT code (169 atoms): 34 s on one H100.", "r²SCAN relaxation and single point, in our DFT code, 5 runs (169 atoms): 220 to 310 s each on 8 vCPUs (AMD EPYC).", "HSE06 relaxation and single point, in our DFT code, 4 runs (169 atoms): 21 to 31 s each on one H200.", "the whole cell's rough r²SCAN force constants, by finite differences, in our DFT code, 6 runs (169 atoms): 174 to 211 s each on one H200.", "single points in HSE06, DD-PBE0, HISS, with the search for lower states, in our DFT code, 2 runs (169 atoms): 40 to 50 s each on one H100.", "HSE06 saddle search and single point, in our DFT code, 4 runs (169 atoms): 29 to 60 s each on one H200.", "HSE06 relaxation and single point, in our DFT code (169 atoms): 26 s on one H100.", "single point with r²SCAN, then the RPA, in our DFT code, 4 runs (169 atoms): 88 to 93 s each on one H200.", "the whole cell's rough r²SCAN force constants, by finite differences, in our DFT code, 2 runs (169 atoms): 183 to 212 s each on one H100.", "single points in r²SCAN, HSE06, DD-PBE0, HISS, with the search for lower states, in our DFT code, 2 runs (169 atoms): 41 to 68 s each on one H100."]}